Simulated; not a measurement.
{"formula": "Cu2PS4", "space_group": "I-42m", "property": "magnetic ground state among collinear orders", "method": {"name": "r²SCAN", "program": "dft", "known_error": "On metals with no moment on V to Ni or in an f shell in our tests, it told rightly whether a magnet has a net moment or is an antiferromagnet in 4 of 7, gave moments to 7 of 18 that have no magnetic order, and made weak magnets' moments several times too large. Its competing phases and elements may have used one too. Put on one zero, their energies agreed within 0.13 meV per atom in nine of ten, but about one magnetic run in fifty ended in another state."}, "notes": ["The moments are spins alone, and a site's is that within a sphere whose radius is about 0.4 of its atom's shortest bond."], "caution": "Some of these results are doubtful; see the notes after them.", "structure": {"cell": {"a": 5.531, "c": 8.917}, "sites": [["Cu", "4d", 0, 0.5, 0.25], ["P", "2a", 0, 0, 0], ["S", "8i", 0.2238, 0.2238, 0.1214]], "relaxed_in": "r²SCAN", "starting_structure": "a calculated one from the Alexandria database"}, "values": {"magnetic_order": "ferromagnetic", "kind_of_order_is_decided_in_this_method": true, "net_moment_μB_per_formula_unit": 0.85, "magnetisation_T": 0.073, "site_moments_μB": {"Cu": 0.2, "S": 0.06}, "spin_polarisation_at_fermi_level_percent": -64, "list_of_orders": [{"order": "parallel spins", "energy_meV_per_magnetic_atom": 0}, {"order": "no moments", "energy_meV_per_magnetic_atom": 8.1}]}, "ground_state": {"method": "r²SCAN", "program": "dft", "energy_above_hull_meV_per_atom": 0}, "notes_on_the_results": {"notes": ["By their coarse meshes of k-points, the list's energies can be several meV off.", "The polarisation is averaged over about 0.1 eV, and is negative since it favours the minority spin.", "DFT often gives a metal weak moments that the real one lacks, so this one's may not be real.", "This is the lowest state found from 12 collinear starts. The list's distances and energies, per Cu, are from rougher runs with fewer k-points, on the structure relaxed from parallel spins. With the full k-points, and relaxed only where that promised a gain, the best other state lies 7.6 meV per Cu higher.", "It isn't a half-metal: the majority spin has a gap of 2.34 eV, but the Fermi level lies 0.24 eV below it."]}}